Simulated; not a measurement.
{"formula": "GaAlTe3", "space_group": "Cc", "property": "point defect", "of": {"defect": "Te on Ga's site"}, "method": {"name": "DD-RSH-CAM supercell at one k-point, with the atoms held where r²SCAN+rVV10 left them after a search in PBEsol, and corrected for its size", "program": "VASP 6.6.1, with our DFT code for the band gap and the permittivities, and pydefect 0.10.1 for the correction"}, "notes": ["Charges from +3 to −3 were calculated, in a supercell of 50 atoms whose images lie 11.7 Å apart. There, at one mean-value k-point, away from Γ, VASP relaxed 31 defect structures with PBEsol, and then, with r²SCAN+rVV10, the best at each charge that the defect held. A relaxation stops, often at its first step in the second functional, once it is predicted to gain under 4 meV more in the first or 8 meV in the second, and that gain is counted. One that runs out of steps may have up to 50 meV left. The size correction (after Kumagai and Oba) uses a static permittivity of 10.7 to 13.4 by axis.", "Only the nearest neighbours are listed, so longer bonds may be left out.", "The remaining notes are on the crystal's structure and ground state.", "Without spin–orbit coupling, a narrow gap in r²SCAN+rVV10 of a compound of Sb, Te, Hg or Tl can be too wide as well as too narrow.", "With spin–orbit coupling a gap in r²SCAN+rVV10 is usually too narrow, so it needn't be nearer the real one than the gap without."], "caution": "Some of these results are doubtful; see the notes after them.", "values": {"host_band_gap_eV": 1.6, "stable_charges": [3, 1, 0, -1, -2, -3], "further_charges_may_be_stable": true, "transition_levels": [{"charges": "+3/+1", "above_valence_band_eV": 0.18, "below_conduction_band_eV": 1.43}, {"charges": "+1/0", "above_valence_band_eV": 0.49, "below_conduction_band_eV": 1.12}, {"charges": "0/-1", "above_valence_band_eV": 0.62, "below_conduction_band_eV": 0.99}, {"charges": "-1/-2", "above_valence_band_eV": 1.4, "below_conduction_band_eV": 0.2}, {"charges": "-2/-3", "above_valence_band_eV": 1.49, "below_conduction_band_eV": 0.11}]}, "structure": {"cell": {"a": 7.243, "b": 12.686, "c": 7.218, "beta": 108.55}, "sites": [["Ga", "4a", 0, 0.2505, 0], ["Al", "4a", 0.0284, 0.0866, 0.5042], ["Te", "4a", 0.3623, 0.4225, 0.6183], ["Te", "4a", 0.3894, 0.2375, 0.1119], ["Te", "4a", 0.3994, 0.083, 0.6456]], "relaxed_in": "r²SCAN+rVV10", "starting_structure": "a calculated one, made by putting other elements into a structure from the Materials Project or the Crystallography Open Database and relaxing it with the learned potential PET-OMat"}, "ground_state": {"method": "r²SCAN+rVV10", "program": "our DFT code", "energy_above_hull_meV_per_atom": 2, "magnetic_order": "none"}, "notes_on_the_results": {"notes": ["VASP then ran DD-RSH-CAM on eight of the defect's structures and on the perfect cell, with the atoms held. Those are the states that were stable in r²SCAN or might become so, and the hybrid hasn't tested any other charge. The valence-band top is the perfect cell's highest level, moved by r²SCAN's step from its k-point to the true top, and the gap of 1.6 eV is DD-RSH-CAM's by our DFT code. These values leave out spin–orbit coupling, which narrows the ground state's gap by 0.15 eV. DD-RSH-CAM's share of exact exchange falls from 100% at short range to 12% at long range, which is the inverse of the crystal's electronic permittivity, and is half way between at 0.4 Å.", "As the Fermi level rises through the gap, the defect's charge goes from +3 to +1, then 0, then −1, then −2, then −3. (+3/+1) lies 0.18 eV above the valence-band top and 1.43 eV below the conduction-band bottom. It takes more than one electron at once, but there the charge +2 lies 0.02 eV higher, so near that a negative U isn't shown. (+1/0) lies 0.49 eV above the valence-band top and 1.12 eV below the conduction-band bottom. (0/−1) lies 0.62 eV above the valence-band top and 0.99 eV below the conduction-band bottom. (−1/−2) lies 1.40 eV above the valence-band top and 0.20 eV below the conduction-band bottom. (−2/−3) lies 1.49 eV above the valence-band top and 0.11 eV below the conduction-band bottom.", "Counting from the valence-band top, the study from r²SCAN+rVV10's energies, in HSE06's gap of 1.4 eV, has (+1/0) unsettled at 0.40 eV; (0/−1) at 0.61 eV; (−1/−2) at 1.25 eV; (−2/−3) at 1.38 eV. That puts (0/−1) 0.79 eV, (−1/−2) 0.15 eV and (−2/−3) 0.02 eV below HSE06's conduction-band bottom. That study's energy at a charge of 0 isn't plain r²SCAN's, whose self-interaction tends to spread a carrier. The trapped hole's energy is taken from its orbital, as calculated in the same structure without that carrier.", "At a charge of +3, it has 4 Te at 2.81 to 3.32 Å, where Ga had 4 Te at 2.57 to 2.68 Å, and one Te atom has moved 0.8 Å away from the defect's site, and two Te have formed a bond of 2.88 Å. At a charge of +1, it has 4 Te at 2.84 to 3.20 Å, where Ga had 4 Te at 2.57 to 2.68 Å, and lies 0.3 Å off the site, and two Te have formed a bond of 3.14 Å. At a charge of 0, with one unpaired electron and 83% of the atoms' spin on two Te, it has 3 Te at 2.80 to 3.07 Å, where Ga had 4 Te at 2.57 to 2.68 Å (of which 1 Te is now 3.42 Å away), and lies 0.6 Å off the site. At a charge of −1, it has 3 Te at 2.80 to 3.09 Å and 1 Al at 3.02 Å, where Ga had 4 Te at 2.57 to 2.68 Å (of which 1 Te is now 3.79 Å away), and lies 1.0 Å off the site, and one Te atom has moved 0.8 Å away from the defect's site, and two Te have formed a bond of 3.27 Å. At a charge of −2, with one unpaired electron and 78% of the atoms' spin on three Te, it has 1 Al at 2.76 Å and 2 Te at 2.78 to 3.04 Å, where Ga had 4 Te at 2.57 to 2.68 Å (of which 2 Te are now 3.39 to 3.79 Å away), and lies 1.4 Å off the site, and one Te atom has moved 1.1 Å away from the defect's site, and two Te have formed a bond of 3.12 Å.", "With self-interaction taken out, the study in r²SCAN traps a hole 0.61 eV from the valence-band top, at a charge of 0. Methods can differ by half an eV or more on such a carrier, even on one structure.", "That near the valence-band top, and at so high a charge, (+3/+1) may not lie in the gap at all, given the error of the correction for the cell's size. That near the conduction-band bottom, and at so high a charge, (−1/−2) and (−2/−3) may not lie in the gap at all, given the error of the correction for the cell's size.", "The charges 0 and −2 are stable by 0.07 eV at most, which is within this method's error, so they may not all be stable."], "on_the_method": {"known_error": "This sort of defect wasn't checked systematically, but donors' levels deeper than 0.1 eV were 0.4 eV from measured ones on average, and anion vacancies' 0.2 eV."}}, "run_times": {"this_property": ["Our DFT code, r²SCAN DFPT permittivity and Born charges with their ground state (10 atoms, 80 k-points, 7×7×7 k-mesh for the density and further k-points of its own for the field's response): 2.1 min on 16 vCPUs (AMD EPYC).", "Our DFT code, RPA@r²SCAN dielectric matrix at one q-point with its ground state (10 atoms, 3 k-points, 1,311 empty bands, 150 eV screening cutoff): 53 s on 16 vCPUs (Intel Xeon).", "Our DFT code, DD-RSH-CAM single point (10 atoms, 60 k-points): 3.5 min on 16 vCPUs (Intel Xeon).", "Our DFT code, DD-RSH-CAM's screened stand-in single point with band energies (10 atoms, 60 k-points, bands at 4 k-points): 6.4 min on 16 vCPUs (Intel Xeon).", "Our DFT code, r²SCAN single point, 2 runs (10 atoms): 13 s (36 k-points) and 28 s (5×5×5 k-mesh) on 4 vCPUs.", "Our DFT code, r²SCAN single point with band energies (10 atoms, 36 k-points, bands at 79 k-points): 13 s on 16 vCPUs (AMD EPYC).", "Our DFT code, r²SCAN single point with band energies, 3 runs (10 atoms, 36 k-points): from 18 s (bands at 10 k-points) to 29 s (bands at 45 k-points) on 4 vCPUs (AMD EPYC), summing to 69 s.", "Our DFT code, HSE06 single point with band energies (10 atoms, 60 k-points, bands at 4 k-points): 3.8 min on 16 vCPUs (Intel Xeon).", "Our DFT code, r²SCAN single point with band energies (10 atoms, 4×4×4 k-mesh, bands at 4 k-points): 19 s on 4 vCPUs (Intel Xeon).", "Our DFT code, r²SCAN DFPT Γ-point phonons, permittivity and Born charges with their ground state (10 atoms, 80 k-points, 7×7×7 k-mesh for the density and further k-points of its own for the field's response): 6.0 min on 16 vCPUs (Intel Xeon).", "pydefect, finite-size charge corrections, 44 runs: 1 to 3 s each on 4 vCPUs, summing to 1.7 min.", "Its runs, timed or not, include those on the perfect crystal, and the semilocal search for the defect's structures."]}}